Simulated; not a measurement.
{"formula": "CoZn3", "space_group": "I4/mmm", "property": "magnetic ground state among collinear orders", "method": {"name": "r²SCAN", "program": "dft", "known_error": "On metals of V to Ni other than oxides and halides in our tests, it told rightly whether a magnet has a net moment or is an antiferromagnet in 82 of 96, made strong magnets' net moments 14% too large on average, and gave moments to 13 of 22 that have no magnetic order. Its competing phases and elements may have used any of our builds. Put on one zero, their energies agreed within 0.13 meV per atom in nine of ten, but about one magnetic run in fifty ended in another state."}, "notes": ["The moments are spins alone, and a site's is that within a sphere whose radius is about 0.4 of its atom's shortest bond.", "A label such as Zn2 counts that element's sites, in the structure's order.", "The polarisation is averaged over about 0.1 eV.", "Moments that are too large can reverse the polarisation's sign, as they do in iron.", "r²SCAN puts the magnetic metals Cr, Fe and Co too low in energy beside many of their compounds, so one that has been made can seem unstable, most of all where that element is among its competing phases.", "In our tests r²SCAN made most magnetic metals' net moments too large, a few by over half. A weak moment can be several times too large, and even a large one may not be real."], "caution": "Some of these results are doubtful; see the notes after them.", "values": {"magnetic_order": "ferromagnetic", "kind_of_order_is_decided_in_this_method": true, "net_moment_μB_per_formula_unit": 1.04, "magnetisation_T": 0.24, "site_moments_μB": {"Co": 1.28, "Zn2": -0.04}, "spin_polarisation_at_fermi_level_percent": 53, "list_of_orders": [{"order": "parallel spins", "energy_meV_per_magnetic_atom": 0}, {"order": "spins opposed in none of the Co–Co pairs at 3.58 Å and all at 4.71 Å", "energy_meV_per_magnetic_atom": 10.2}, {"order": "spins opposed in 1/4 of the Co–Co pairs at 3.58 Å and 1/4 at 4.71 Å", "energy_meV_per_magnetic_atom": 32}, {"order": "spins opposed in half of the Co–Co pairs at 3.58 Å and 1/4 at 4.71 Å", "energy_meV_per_magnetic_atom": 37}, {"order": "spins opposed in all of the Co–Co pairs at 3.58 Å and half at 4.71 Å", "energy_meV_per_magnetic_atom": 129}]}, "structure": {"cell": {"a": 3.584, "c": 7.92}, "sites": [["Co", "2a", 0, 0, 0], ["Zn", "2b", 0, 0, 0.5], ["Zn", "4d", 0, 0.5, 0.25]], "relaxed_in": "r²SCAN", "starting_structure": "a calculated one from the Materials Project"}, "ground_state": {"method": "r²SCAN", "program": "dft", "energy_above_hull_meV_per_atom": 34}, "notes_on_the_results": {"notes": ["By their coarse meshes of k-points, the list's energies can be several meV off.", "This is the lowest state found from eight collinear starts. The list's distances and energies, per Co, are from rougher runs with fewer k-points, on the structure relaxed from parallel spins. With the two compared states relaxed and with the full k-points, the best other state lies 9.9 meV per Co higher. The list leaves out further states, from +45 up."]}}